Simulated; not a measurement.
{"formula": "NaNO2", "space_group": "Imm2", "property": "a first look at the mean thermal expansion and, from orthorhombic up, each axis's", "method": {"name": "quasi-harmonic phonons in a learned potential, starting from the crystal as relaxed in r²SCAN", "program": "the learned potential PET-OMAD", "settings": {"potential": "PET-OMAD"}, "run_in": "PET-OMAD", "by_quantity": ["bulk modulus: PET-OMAD, Reuss's bound at 300 K, on a structure that the potential relaxed and DFT didn't", "Grüneisen parameter: PET-OMAD, quasi-harmonic to first order, on a structure that the potential relaxed and DFT didn't, at 300 K", "heat capacity: PET-OMAD, quasi-harmonic to first order, at constant pressure, on a structure that the potential relaxed and DFT didn't, at 300 K", "linear thermal expansion: PET-OMAD, quasi-harmonic to first order, on a structure that the potential relaxed and DFT didn't, at 300 K; a mean over directions"], "in_general": "The potential, not DFT, relaxes the crystal, whose phonons are calculated with it pulled and pushed. Grüneisen's relation gives the expansion, at the volume of 0 K. A potential's phonons can change erratically with strain. Which axis expands most is often wrong. The potential gives the forces and stresses. Our own scripts relax the crystal and take its compliance and force constants by finite differences, phonopy interpolates those, and the scripts sum over the modes.", "caveats": ["In our test PET-OMAD ranked the axes rightly for only 11 of 22 crystals. It leaves out electrons, spins, defects, melting and other changes of phase, and any anharmonicity beyond the modes' shift with strain.", "This first-order formula was chosen here over the full quasi-harmonic one because it matched measured expansions better, and this crystal may have been among those compared."]}, "caution": "Some of these results are doubtful; see the notes after them.", "structure": {"cell": {"a": 3.488, "b": 5.389, "c": 5.514}, "sites": [["Na", "2a", 0, 0, 0], ["N", "2a", 0, 0, 0.4639], ["O", "4d", 0, 0.1959, 0.5875]], "relaxed_in": "r²SCAN", "starting_structure": "a measured one from the Crystallography Open Database"}, "values": {"mean_linear_thermal_expansion_at_300_K_by_a_learned_potential_in_10⁻⁶/K": 58.0, "mean_linear_thermal_expansion_from_300_to_1000_K_by_a_learned_potential_in_10⁻⁶/K": null, "mean_Grüneisen_parameter_at_300_K_by_a_learned_potential": 1.63, "thermal_pressure_coefficient_at_300_K_by_a_learned_potential_in_MPa/K": 3.72, "Reuss_bulk_modulus_at_300_K_by_a_learned_potential_in_GPa": "16.9 (and 23.8 at 0 K without vibrations)", "heat_capacity_at_constant_pressure_at_300_K_by_a_learned_potential_in_J/(K·mol_of_atoms)": 20.4, "thermal_expansion_along_a_at_300_K_by_a_learned_potential_in_10⁻⁶/K": 102.7, "thermal_expansion_along_b_at_300_K_by_a_learned_potential_in_10⁻⁶/K": 23.1, "thermal_expansion_along_c_at_300_K_by_a_learned_potential_in_10⁻⁶/K": 48.3}, "notes_on_the_results": {"notes": ["Thermal expansion, quasi-harmonic to first order, in the learned potential PET-OMAD, which learned PBEsol. The potential itself relaxed the crystal, to 13.37 Å³ per atom, and every value here is for that structure, which DFT didn't relax. The phonons are on a dense mesh, with the crystal pulled and pushed a little. The axes are those of its cell in Imm2, with a = 3.52, b = 5.45 and c = 5.57 Å. The values along them are very unsure: the length of our pulls alone can part two equivalent directions by 10 × 10⁻⁶/K, as it did when hcp Zr was treated as orthorhombic. In our test PET-OMAD ranked the axes rightly for only 11 of 22 crystals. It leaves out electrons, spins, defects, melting and other changes of phase, and any anharmonicity beyond the modes' shift with strain.", "At 300 K the mean linear coefficient is 58.0 × 10⁻⁶/K: 103 along a, 23.1 along b and 48.3 along c. The mean coefficient is 42.2 at 100 K and 54.9 at 200 K. By 400 K its length along an axis has changed by over 1.7%, beyond which this first-order theory isn't trusted. At face value, and if the crystal stays solid, it gives an average of 60.3 from 300 to 1000 K, which isn't counted as a result. The modes and the stiffness are kept as at 0 K, so a real crystal's coefficient usually rises further when hot.", "At 300 K the coefficient is the mean Grüneisen parameter, 1.63, times the heat capacity, 2.28 J/(K cm³), over three times the bulk modulus, 21.4 GPa by Reuss's bound, all at the volume that zero-point motion gives at 0 K. The first two multiply to the thermal pressure coefficient, by which the pressure rises at fixed volume: 3.72 MPa/K.", "The lowest third of the modes, at 104 cm⁻¹ on average and with 60% of their kinetic energy on O, have a Grüneisen parameter of 1.56, and add 24.0 × 10⁻⁶/K to the mean coefficient. For the middle third (169 cm⁻¹, 51% on Na) those are 2.23 and 33.2, and for the highest (930 cm⁻¹, 51% on O) 0.17 and 0.9.", "If the cell were held, the thermal pressure would grow by 3.66 along a, 3.64 along b and 3.92 along c, in MPa/K. The compliances that turn that into strain, at the volume of 0 K, are S₁₁ = 43.7, S₂₂ = 19.8, S₃₃ = 20.1, S₁₂ = −10.1, S₁₃ = −5.30 and S₂₃ = −3.10 per TPa.", "Zero-point motion changes the static crystal's volume by +2.09%, and warming to 300 K by a further +3.84%. That takes the bulk modulus from the static crystal's 23.8 GPa to 16.9. The heat capacity at 300 K is 18.8 J/(K·mol of atoms) at constant volume, and 20.4 at constant pressure."], "on_the_method": {"caveats": ["The phonons are on a dense mesh, with the crystal pulled and pushed a little. The axes are those of its cell in Imm2, with a = 3.52, b = 5.45 and c = 5.57 Å. The values along them are very unsure: the length of our pulls alone can part two equivalent directions by 10 × 10⁻⁶/K, as it did when hcp Zr was treated as orthorhombic."]}}, "run_times": {"this_calculation": ["The learned potential PET-OMAD, relaxation (4 atoms): 11 s on 4 vCPUs (AMD EPYC).", "The learned potential PET-OMAD, relaxation, and quasi-harmonic phonons in supercells (4-atom unit cell): 90 s on 4 vCPUs (AMD EPYC).", "Together these used 6.7 vCPU-minutes."]}}